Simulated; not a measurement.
{"formula": "CsRbHfCl6", "space_group": "P-31c", "property": "refractive index and optical absorption", "method": {"name": "r²SCAN+rVV10 by independent particles, moved to HSE06's gap, without excitons, local fields, phonons or spin–orbit coupling", "program": "dft", "known_error": "In our tests on 54 crystals with direct gaps over 1.2 eV, it missed the refractive index measured below the gap by 3% on average, while Abbe numbers were about a quarter too high, and absorption near the edge was often only half the measured."}, "notes": ["The onsets rest on HSE06's gap, which is too narrow in such halides, and leave out excitons, which lower a real edge and so take back part of that error. In our tests on five, that gap lay from 1.5 eV under the measured edge of absorption to 0.3 above it.", "The remaining notes are on the crystal's structure and ground state.", "The gap of a halide in r²SCAN+rVV10 is typically 25 to 35% too narrow, by our tests."], "caution": "Some of these results are doubtful; see the notes after them.", "values": {"refractive_index_at_long_wavelengths": 1.65, "electronic_permittivity": 2.71, "refractive_index_at_589_nm": 1.67, "refractive_index_at_589_nm_by_polarisation": {"across c": 1.68, "along c": 1.66}, "birefringence_at_long_wavelengths": 0.012, "birefringence_at_589_nm": 0.012, "abbe_number": 35, "onset_of_direct_absorption_at_1_per_μm_eV": 5.69, "onset_above_band_gap_eV": 0.03, "onset_of_direct_absorption_at_10_per_μm_eV": 5.75, "direct_absorption_at_589_nm_per_μm": 0, "efficiency_of_an_ideal_solar_cell_0.5_μm_thick_by_direct_absorption_percent": 0.0}, "structure": {"cell": {"a": 7.945, "c": 11.62}, "sites": [["Cs", "2b", 0, 0, 0], ["Rb", "2c", "1/3", "2/3", 0.25], ["Hf", "2d", "2/3", "1/3", 0.25], ["Cl", "12i", 0.077, 0.4174, 0.6285]], "relaxed_in": "r²SCAN+rVV10", "starting_structure": "a calculated one from the Alexandria database"}, "ground_state": {"method": "r²SCAN+rVV10", "program": "dft", "energy_above_hull_meV_per_atom": 93, "magnetic_order": "none"}, "notes_on_the_results": {"notes": ["Every transition is moved up by 0.95 eV, which makes the least direct gap 5.66 eV, as in HSE06. That is also its band gap.", "The transition across r²SCAN+rVV10's least direct gap, at Γ, is weak: its Kane energy 2|p|²/m is 0.30 eV, as a mean over polarisations (0.00 across c and 0.89 along c). The first transition at that point whose mean Kane energy is 1 eV or more lies 0.48 eV higher. But absorption is strong just above that gap, so the transition across the least direct gap doesn't describe the edge.", "The polarisations' onsets lie close together: their spread, from where one reaches 1 per μm to where all do, is 0.03 eV.", "Up to 13 eV, the mean ε₂, smoothed by 0.1 eV, has peaks of 5.6 at 6.4 eV, 2.6 at 8.6 eV and 4.0 at 9.7 eV.", "Spin–orbit coupling, which is left out, narrows the least direct gap by 0.07 eV, and may move the onsets by as much."]}, "run_times": {"this_property": ["HSE06 single point with band energies (18 atoms, 12 k-points, bands at 4 k-points): 36 s on 16 vCPUs (AMD EPYC).", "r²SCAN+rVV10 single point with independent-particle optics (18 atoms, 24 k-points, 204 bands, k·p interpolation between the k-points): 2.2 min on 4 vCPUs (Intel Xeon).", "r²SCAN+rVV10 single point with independent-particle optics (18 atoms, 24 k-points, 1 k-point for the optics, 68 empty bands): 32 s on 4 vCPUs (AMD EPYC).", "Together these used 20 vCPU-minutes."]}}